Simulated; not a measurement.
{"material": "amorphous Hf₀.₈Si₀.₂O₁.₇₁N₀.₁₉ on GaN", "family": "amorphous insulators on GaN and silicon carbide", "design": {"channel": "GaN", "host": "Hf", "guest": "Si", "share": 0.2, "nitrogen": 0.1}, "what": "one periodic stack of amorphous Hf₀.₈Si₀.₂O₁.₇₁N₀.₁₉ and GaN(0001), with two interfaces", "formula": "Ga120Hf30H18N128O73Si8", "method": "Quenched from the melt with the learned potential PET-MAD, and partly relaxed in r²SCAN with the channel's inner planes held. The barriers use this stack's line-up, HSE06 edges for the channel, and dielectric-dependent PBE0 edges for the vibrating glass. The channel is two mirrored halves, whose backs are capped with hydrogen and face each other across a gap.", "check_against_measurements": {"summary": "Barriers for holes were compared with 18 photoemission values from three groups, mostly of simple oxides on GaN. A change of insulator within one group's values was 0.63 eV off, against 1.03 eV for predicting no change, but among the metal oxides alone it was hardly better than predicting no change. Barriers for electrons failed the same check (1.6 eV off, no better than no change), and oxynitrides, the interface's own dipole and the other properties are unchecked.", "properties": {"barrier for holes": {"bar": "missed, with an error in a change of 0.63 eV, where 0.5 was allowed and predicting no change gives 1.03", "least_change_taken_as_resolved": "0.65 eV"}}, "failed": {"barrier for electrons": "an error in a change of 1.63 eV, against a bar of 0.50 and 1.60 for predicting no change"}}, "known_limit": "Against 12 measured cases on GaN and SiC, ten of this method's conduction edges were within about 0.8 eV, as often high as low. MgO's was about 3 eV too low, and that of an oxide of Al and Ti 1.5 eV too high. So a change in the barrier for electrons between insulators was no better than predicting none.", "caveats": ["By our own rule, a cell is partly crystallised if its cations' strongest Bragg peak is over half a perfect crystal's. Glassy ones have 0.15 to 0.4 of it, and some lie between.", "The hybrid's gaps of these glasses can miss those of real films by about 2 eV either way. Silica's is 9.9 eV against a measured 8.9 (Afanas'ev and Stesmans, 2000), and MgO's barriers on GaN are 2.3 eV for holes and 0.1 for electrons, against a measured 1.2 and 2.8 (Supardan and colleagues, 2019)."], "against_photoemission": "This very pair wasn't compared. In the check's HfO₂ on GaN, the barrier for holes is 0.31 eV above the median of 2 series of measurements (whose values span 1.3 eV). Nitrogen moves the valence edge, and this design may miss by another amount.", "quench_ps": 13.8, "partly_crystallised": false, "strongest_bragg_peak_of_the_cations": 0.21, "barriers_ev": {"electrons": 1.786, "holes": 0.864}, "r2scan_gap_at_one_k_point_ev": 1.98, "largest_force_left_ev_angstrom": 0.109, "structure_from_learned_potential": {"lattice_angstrom": [[9.567, 5.524, 0.0], [-9.567, 5.524, 0.0], [0.0, 0.0, 44.955]], "sites_fractional": [["Ga", 0.0053, 0.5084, 0.6251], ["Ga", 0.1713, 0.8414, 0.6213], ["Ga", 0.0038, 0.0103, 0.6247], ["Ga", 0.1813, 0.3438, 0.6259], ["Ga", 0.3413, 0.6766, 0.6229], ["Ga", 0.3359, 0.1702, 0.6262], ["Ga", 0.504, 0.506, 0.6228], ["Ga", 0.6737, 0.8377, 0.6245], ["Ga", 0.5042, 0.0059, 0.625], ["Ga", 0.6693, 0.3401, 0.6256], ["Ga", 0.8342, 0.6707, 0.6217], ["Ga", 0.8428, 0.1797, 0.6227], ["N", 0.1711, 0.673, 0.6097], ["N", 0.3386, 0.0078, 0.6093], ["N", 0.1722, 0.1734, 0.6106], ["N", 0.3398, 0.5076, 0.609], ["N", 0.5099, 0.8434, 0.6099], ["N", 0.5006, 0.3355, 0.6106], ["N", 0.6689, 0.67, 0.6082], ["N", 0.8384, 0.0097, 0.6099], ["N", 0.6724, 0.1752, 0.6112], ["N", 0.8373, 0.5032, 0.6095], ["N", 0.0007, 0.8414, 0.6102], ["N", 0.0136, 0.3455, 0.6107], ["Ga", 0.1669, 0.6667, 0.5663], ["Ga", 0.3348, 0.002, 0.5663], ["Ga", 0.1679, 0.1679, 0.567], ["Ga", 0.3338, 0.5004, 0.5661], ["Ga", 0.5018, 0.835, 0.5666], ["Ga", 0.4998, 0.333, 0.5669], ["Ga", 0.6664, 0.6669, 0.5656], ["Ga", 0.8339, 0.0009, 0.5665], ["Ga", 0.667, 0.1678, 0.567], ["Ga", 0.8337, 0.4995, 0.5664], ["Ga", 0.9998, 0.8348, 0.5662], ["Ga", 0.0029, 0.3356, 0.5668], ["N", 0.0, 0.5, 0.5521], ["N", 0.1667, 0.8333, 0.5521], ["N", 0.0, 0.0, 0.5521], ["N", 0.1667, 0.3333, 0.5521], ["N", 0.3333, 0.6667, 0.5521], ["N", 0.3333, 0.1667, 0.5521], ["N", 0.5, 0.5, 0.5521], ["N", 0.6667, 0.8333, 0.5521], ["N", 0.5, 0.0, 0.5521], ["N", 0.6667, 0.3333, 0.5521], ["N", 0.8333, 0.6667, 0.5521], ["N", 0.8333, 0.1667, 0.5521], ["Ga", 0.0, 0.5, 0.5086], ["Ga", 0.1667, 0.8333, 0.5086], ["Ga", 0.0, 0.0, 0.5086], ["Ga", 0.1667, 0.3333, 0.5086], ["Ga", 0.3333, 0.6667, 0.5086], ["Ga", 0.3333, 0.1667, 0.5086], ["Ga", 0.5, 0.5, 0.5086], ["Ga", 0.6667, 0.8333, 0.5086], ["Ga", 0.5, 0.0, 0.5086], ["Ga", 0.6667, 0.3333, 0.5086], ["Ga", 0.8333, 0.6667, 0.5086], ["Ga", 0.8333, 0.1667, 0.5086], ["N", 0.1667, 0.6667, 0.4943], ["N", 0.3333, 1.0, 0.4943], ["N", 0.1667, 0.1667, 0.4943], ["N", 0.3333, 0.5, 0.4943], ["N", 0.5, 0.8333, 0.4943], ["N", 0.5, 0.3333, 0.4943], ["N", 0.6667, 0.6667, 0.4943], ["N", 0.8333, 1.0, 0.4943], ["N", 0.6667, 0.1667, 0.4943], ["N", 0.8333, 0.5, 0.4943], ["N", 0.0, 0.8333, 0.4943], ["N", 1.0, 0.3333, 0.4943], ["Ga", 0.1667, 0.6667, 0.4508], ["Ga", 0.3333, 1.0, 0.4508], ["Ga", 0.1667, 0.1667, 0.4508], ["Ga", 0.3333, 0.5, 0.4508], ["Ga", 0.5, 0.8333, 0.4508], ["Ga", 0.5, 0.3333, 0.4508], ["Ga", 0.6667, 0.6667, 0.4508], ["Ga", 0.8333, 1.0, 0.4508], ["Ga", 0.6667, 0.1667, 0.4508], ["Ga", 0.8333, 0.5, 0.4508], ["Ga", 0.0, 0.8333, 0.4508], ["Ga", 1.0, 0.3333, 0.4508], ["N", 0.0, 0.5, 0.4366], ["N", 0.1667, 0.8333, 0.4366], ["N", 0.0, 0.0, 0.4366], ["N", 0.1667, 0.3333, 0.4366], ["N", 0.3333, 0.6667, 0.4366], ["N", 0.3333, 0.1667, 0.4366], ["N", 0.5, 0.5, 0.4366], ["N", 0.6667, 0.8333, 0.4366], ["N", 0.5, 0.0, 0.4366], ["N", 0.6667, 0.3333, 0.4366], ["N", 0.8333, 0.6667, 0.4366], ["N", 0.8333, 0.1667, 0.4366], ["Ga", 0.0, 0.5, 0.393], ["Ga", 0.1667, 0.8333, 0.393], ["Ga", 0.0, 0.0, 0.393], ["Ga", 0.1667, 0.3333, 0.393], ["Ga", 0.3333, 0.6667, 0.393], ["Ga", 0.3333, 0.1667, 0.393], ["Ga", 0.5, 0.5, 0.393], ["Ga", 0.6667, 0.8333, 0.393], ["Ga", 0.5, 0.0, 0.393], ["Ga", 0.6667, 0.3333, 0.393], ["Ga", 0.8333, 0.6667, 0.393], ["Ga", 0.8333, 0.1667, 0.393], ["N", 0.1667, 0.6667, 0.3788], ["N", 0.3333, 1.0, 0.3788], ["N", 0.1667, 0.1667, 0.3788], ["N", 0.3333, 0.5, 0.3788], ["N", 0.5, 0.8333, 0.3788], ["N", 0.5, 0.3333, 0.3788], ["N", 0.6667, 0.6667, 0.3788], ["N", 0.8333, 1.0, 0.3788], ["N", 0.6667, 0.1667, 0.3788], ["N", 0.8333, 0.5, 0.3788], ["N", 0.0, 0.8333, 0.3788], ["N", 1.0, 0.3333, 0.3788], ["H", 0.3333, 1.0, 0.3561], ["H", 0.1667, 0.1667, 0.3561], ["H", 0.3333, 0.5, 0.3561], ["H", 0.5, 0.8333, 0.3561], ["H", 0.6667, 0.6667, 0.3561], ["H", 0.6667, 0.1667, 0.3561], ["H", 0.8333, 0.5, 0.3561], ["H", 0.0, 0.8333, 0.3561], ["H", 1.0, 0.3333, 0.3561], ["Ga", 0.9948, 0.4952, 0.0026], ["Ga", 0.1635, 0.8282, 0.0002], ["Ga", 0.9962, 0.9938, 0.0011], ["Ga", 0.1627, 0.3315, 0.0011], ["Ga", 0.3283, 0.6611, 0.0024], ["Ga", 0.3283, 0.1584, 0.0006], ["Ga", 0.4964, 0.4934, 0.0014], ["Ga", 0.6668, 0.829, 0.0009], ["Ga", 0.4939, 0.9934, 0.9996], ["Ga", 0.668, 0.3296, 0.9983], ["Ga", 0.8311, 0.6612, 0.0016], ["Ga", 0.8294, 0.1608, 0.9997], ["N", 0.1628, 0.6626, 0.0152], ["N", 0.3303, 0.9947, 0.0149], ["N", 0.1635, 0.1635, 0.0137], ["N", 0.3302, 0.4943, 0.0153], ["N", 0.4985, 0.8292, 0.0138], ["N", 0.4986, 0.3265, 0.0136], ["N", 0.6639, 0.6609, 0.0148], ["N", 0.8304, 0.9963, 0.0147], ["N", 0.6629, 0.1611, 0.0134], ["N", 0.8282, 0.4946, 0.0152], ["N", 0.9975, 0.8289, 0.0147], ["N", 0.994, 0.3272, 0.015], ["Ga", 0.1662, 0.6667, 0.0584], ["Ga", 0.3333, 0.9994, 0.0579], ["Ga", 0.1666, 0.1664, 0.0577], ["Ga", 0.333, 0.499, 0.0584], ["Ga", 0.5003, 0.8335, 0.0577], ["Ga", 0.5004, 0.3322, 0.0574], ["Ga", 0.6664, 0.666, 0.0582], ["Ga", 0.833, 1.0, 0.058], ["Ga", 0.6663, 0.1663, 0.0572], ["Ga", 0.8321, 0.499, 0.0583], ["Ga", 0.0001, 0.8329, 0.058], ["Ga", 0.9989, 0.3321, 0.0582], ["N", 0.0, 0.5, 0.072], ["N", 0.1667, 0.8333, 0.072], ["N", 0.0, 0.0, 0.072], ["N", 0.1667, 0.3333, 0.072], ["N", 0.3333, 0.6667, 0.072], ["N", 0.3333, 0.1667, 0.072], ["N", 0.5, 0.5, 0.072], ["N", 0.6667, 0.8333, 0.072], ["N", 0.5, 0.0, 0.072], ["N", 0.6667, 0.3333, 0.072], ["N", 0.8333, 0.6667, 0.072], ["N", 0.8333, 0.1667, 0.072], ["Ga", 0.0, 0.5, 0.1155], ["Ga", 0.1667, 0.8333, 0.1155], ["Ga", 0.0, 0.0, 0.1155], ["Ga", 0.1667, 0.3333, 0.1155], ["Ga", 0.3333, 0.6667, 0.1155], ["Ga", 0.3333, 0.1667, 0.1155], ["Ga", 0.5, 0.5, 0.1155], ["Ga", 0.6667, 0.8333, 0.1155], ["Ga", 0.5, 0.0, 0.1155], ["Ga", 0.6667, 0.3333, 0.1155], ["Ga", 0.8333, 0.6667, 0.1155], ["Ga", 0.8333, 0.1667, 0.1155], ["N", 0.1667, 0.6667, 0.1298], ["N", 0.3333, 1.0, 0.1298], ["N", 0.1667, 0.1667, 0.1298], ["N", 0.3333, 0.5, 0.1298], ["N", 0.5, 0.8333, 0.1298], ["N", 0.5, 0.3333, 0.1298], ["N", 0.6667, 0.6667, 0.1298], ["N", 0.8333, 1.0, 0.1298], ["N", 0.6667, 0.1667, 0.1298], ["N", 0.8333, 0.5, 0.1298], ["N", 0.0, 0.8333, 0.1298], ["N", 1.0, 0.3333, 0.1298], ["Ga", 0.1667, 0.6667, 0.1733], ["Ga", 0.3333, 1.0, 0.1733], ["Ga", 0.1667, 0.1667, 0.1733], ["Ga", 0.3333, 0.5, 0.1733], ["Ga", 0.5, 0.8333, 0.1733], ["Ga", 0.5, 0.3333, 0.1733], ["Ga", 0.6667, 0.6667, 0.1733], ["Ga", 0.8333, 1.0, 0.1733], ["Ga", 0.6667, 0.1667, 0.1733], ["Ga", 0.8333, 0.5, 0.1733], ["Ga", 0.0, 0.8333, 0.1733], ["Ga", 1.0, 0.3333, 0.1733], ["N", 0.0, 0.5, 0.1876], ["N", 0.1667, 0.8333, 0.1876], ["N", 0.0, 0.0, 0.1876], ["N", 0.1667, 0.3333, 0.1876], ["N", 0.3333, 0.6667, 0.1876], ["N", 0.3333, 0.1667, 0.1876], ["N", 0.5, 0.5, 0.1876], ["N", 0.6667, 0.8333, 0.1876], ["N", 0.5, 0.0, 0.1876], ["N", 0.6667, 0.3333, 0.1876], ["N", 0.8333, 0.6667, 0.1876], ["N", 0.8333, 0.1667, 0.1876], ["Ga", 0.0, 0.5, 0.2311], ["Ga", 0.1667, 0.8333, 0.2311], ["Ga", 0.0, 0.0, 0.2311], ["Ga", 0.1667, 0.3333, 0.2311], ["Ga", 0.3333, 0.6667, 0.2311], ["Ga", 0.3333, 0.1667, 0.2311], ["Ga", 0.5, 0.5, 0.2311], ["Ga", 0.6667, 0.8333, 0.2311], ["Ga", 0.5, 0.0, 0.2311], ["Ga", 0.6667, 0.3333, 0.2311], ["Ga", 0.8333, 0.6667, 0.2311], ["Ga", 0.8333, 0.1667, 0.2311], ["N", 0.1667, 0.6667, 0.2453], ["N", 0.3333, 1.0, 0.2453], ["N", 0.1667, 0.1667, 0.2453], ["N", 0.3333, 0.5, 0.2453], ["N", 0.5, 0.8333, 0.2453], ["N", 0.5, 0.3333, 0.2453], ["N", 0.6667, 0.6667, 0.2453], ["N", 0.8333, 1.0, 0.2453], ["N", 0.6667, 0.1667, 0.2453], ["N", 0.8333, 0.5, 0.2453], ["N", 0.0, 0.8333, 0.2453], ["N", 1.0, 0.3333, 0.2453], ["H", 0.3333, 1.0, 0.268], ["H", 0.1667, 0.1667, 0.268], ["H", 0.3333, 0.5, 0.268], ["H", 0.5, 0.8333, 0.268], ["H", 0.6667, 0.6667, 0.268], ["H", 0.6667, 0.1667, 0.268], ["H", 0.8333, 0.5, 0.268], ["H", 0.0, 0.8333, 0.268], ["H", 1.0, 0.3333, 0.268], ["O", 0.9091, 0.3925, 0.8573], ["Hf", 0.0138, 0.7088, 0.6906], ["O", 0.6583, 0.3669, 0.6662], ["Hf", 0.2899, 0.3767, 0.8806], ["O", 0.2726, 0.5063, 0.8103], ["O", 0.0176, 0.0608, 0.666], ["O", 0.7757, 0.8586, 0.7489], ["O", 0.1591, 0.9521, 0.8997], ["O", 0.8834, 0.2132, 0.6639], ["O", 0.4561, 0.4771, 0.8513], ["O", 0.5303, 0.5186, 0.6649], ["O", 0.517, 0.8203, 0.9114], ["O", 0.7116, 0.1648, 0.8931], ["O", 0.1793, 0.8411, 0.9601], ["Hf", 0.4921, 0.655, 0.9366], ["O", 0.9746, 0.9857, 0.9601], ["O", 0.5456, 0.7094, 0.7153], ["Hf", 0.682, 0.0723, 0.7268], ["N", 0.3995, 0.2773, 0.7986], ["Hf", 0.5687, 0.7356, 0.7605], ["O", 0.8418, 0.6599, 0.9597], ["O", 0.8831, 0.702, 0.8022], ["O", 0.8931, 0.6986, 0.9032], ["O", 0.9868, 0.3227, 0.9115], ["O", 0.6491, 0.6567, 0.9122], ["Hf", 0.3217, 0.4167, 0.771], ["Hf", 0.0923, 0.7988, 0.803], ["O", 0.2045, 0.7904, 0.7134], ["N", 0.1592, 0.2099, 0.7645], ["Si", 0.8779, 0.3132, 0.7725], ["O", 0.2715, 0.8412, 0.7694], ["O", 0.9963, 0.5214, 0.6664], ["Hf", 0.0975, 0.5091, 0.8245], ["O", 0.4845, 0.4804, 0.9599], ["O", 0.2471, 0.1959, 0.8516], ["O", 0.286, 0.8109, 0.898], ["Si", 0.924, 0.1142, 0.6827], ["O", 0.6708, 0.8009, 0.9599], ["O", 0.0136, 0.4053, 0.7518], ["Hf", 0.0011, 0.1543, 0.935], ["O", 0.9001, 0.9764, 0.9061], ["O", 0.1905, 0.5243, 0.7097], ["O", 0.818, 0.1431, 0.9575], ["O", 0.2471, 0.0081, 0.8149], ["O", 0.1635, 0.8505, 0.6621], ["O", 0.2717, 0.0889, 0.7229], ["Si", 0.3804, 0.7346, 0.8905], ["Hf", 0.6144, 0.4128, 0.7946], ["Hf", 0.6375, 0.5314, 0.8756], ["O", 0.7897, 0.0054, 0.703], ["O", 0.4835, 0.0117, 0.665], ["Hf", 0.3752, 0.5575, 0.6917], ["O", 0.0323, 0.2199, 0.7081], ["O", 0.3494, 0.3922, 0.7233], ["O", 0.9573, 0.8367, 0.7073], ["O", 0.318, 0.634, 0.9616], ["O", 0.3313, 0.1501, 0.9589], ["O", 0.6297, 0.7962, 0.8048], ["Hf", 0.2237, 0.223, 0.6992], ["O", 0.6811, 0.707, 0.8523], ["Si", 0.3491, 0.1659, 0.8292], ["N", 0.54, 0.5466, 0.7817], ["Hf", 0.4921, 0.3129, 0.9377], ["Hf", 0.8588, 0.5243, 0.9311], ["O", 0.9751, 0.5656, 0.7221], ["Si", 0.4294, 0.9587, 0.7592], ["O", 0.7759, 0.2616, 0.7147], ["O", 0.7167, 0.4214, 0.8972], ["N", 0.8975, 0.0261, 0.8081], ["O", 0.3655, 0.6761, 0.6624], ["O", 0.478, 0.1733, 0.8478], ["O", 0.7603, 0.3572, 0.7792], ["Hf", 0.0612, 0.0572, 0.8741], ["Hf", 0.4794, 0.6391, 0.8276], ["N", 0.1599, 0.2118, 0.906], ["Si", 0.9831, 0.316, 0.875], ["Hf", 0.8286, 0.8077, 0.9325], ["Hf", 0.9551, 0.043, 0.7655], ["O", 0.0831, 0.6143, 0.7885], ["O", 0.9964, 0.8672, 0.8502], ["Hf", 0.6813, 0.2551, 0.858], ["O", 0.821, 0.1476, 0.762], ["N", 0.6804, 0.3342, 0.955], ["Hf", 0.3073, 0.9705, 0.9309], ["O", 0.5506, 0.9169, 0.7635], ["O", 0.6773, 0.4387, 0.8371], ["O", 0.725, 0.8296, 0.6622], ["O", 0.4798, 0.1479, 0.915], ["O", 0.0459, 0.5883, 0.909], ["N", 0.9517, 0.1641, 0.8593], ["O", 0.468, 0.9962, 0.7231], ["Hf", 0.6559, 0.1462, 0.9345], ["O", 0.0614, 0.932, 0.7734], ["O", 0.4032, 0.7261, 0.8551], ["Hf", 0.9759, 0.3974, 0.7021], ["Hf", 0.7584, 0.7824, 0.702], ["Si", 0.6679, 0.5088, 0.6774], ["Hf", 0.0792, 0.7582, 0.8822], ["Hf", 0.1694, 0.6359, 0.7446], ["O", 0.2414, 0.365, 0.6664], ["Hf", 0.263, 0.0984, 0.7687], ["O", 0.3441, 0.6152, 0.7581], ["O", 0.4878, 0.9942, 0.9578], ["O", 0.4635, 0.3971, 0.9014], ["Si", 0.8725, 0.1471, 0.8258], ["O", 0.144, 0.4271, 0.8624], ["O", 0.1105, 0.6923, 0.842], ["Hf", 0.3267, 0.983, 0.6897], ["O", 0.4592, 0.1055, 0.7719], ["O", 0.6921, 0.5709, 0.7104], ["N", 0.318, 0.564, 0.9056], ["O", 0.7223, 0.139, 0.83], ["Hf", 0.1459, 0.5036, 0.9353], ["O", 0.9559, 0.3082, 0.8055], ["O", 0.1301, 0.3335, 0.9601], ["Hf", 0.8212, 0.8193, 0.8216], ["O", 0.3145, 0.1503, 0.668], ["O", 0.9894, 0.4988, 0.9615], ["O", 0.8193, 0.6423, 0.6631]]}, "structure_after_r2scan": {"lattice_angstrom": [[9.567, 5.524, 0.0], [-9.567, 5.524, 0.0], [0.0, 0.0, 44.955]], "sites_fractional": [["Ga", 0.0034, 0.5057, 0.6248], ["Ga", 0.1696, 0.839, 0.6214], ["Ga", 0.0019, 0.0073, 0.6244], ["Ga", 0.1798, 0.3409, 0.6258], ["Ga", 0.3397, 0.6738, 0.6229], ["Ga", 0.3338, 0.1674, 0.6261], ["Ga", 0.5025, 0.5034, 0.6228], ["Ga", 0.6719, 0.8349, 0.6242], ["Ga", 0.5026, 0.0034, 0.6249], ["Ga", 0.6678, 0.338, 0.6252], ["Ga", 0.8326, 0.6685, 0.6214], ["Ga", 0.8416, 0.1777, 0.6226], ["N", 0.1697, 0.6709, 0.6097], ["N", 0.3369, 0.0055, 0.6093], ["N", 0.1704, 0.1709, 0.6105], ["N", 0.3384, 0.505, 0.6091], ["N", 0.5081, 0.8409, 0.6098], ["N", 0.4989, 0.3331, 0.6104], ["N", 0.6673, 0.6673, 0.6081], ["N", 0.8368, 0.0076, 0.6098], ["N", 0.6712, 0.1732, 0.6111], ["N", 0.8359, 0.5012, 0.6092], ["N", 0.9994, 0.8391, 0.61], ["N", 0.0123, 0.3432, 0.6105], ["Ga", 0.1668, 0.6665, 0.5664], ["Ga", 0.3345, 0.0018, 0.5664], ["Ga", 0.1678, 0.1677, 0.567], ["Ga", 0.3337, 0.5001, 0.5662], ["Ga", 0.5016, 0.8348, 0.5666], ["Ga", 0.4994, 0.3327, 0.5669], ["Ga", 0.6661, 0.6666, 0.5656], ["Ga", 0.8337, 0.0007, 0.5665], ["Ga", 0.6669, 0.1676, 0.567], ["Ga", 0.8335, 0.4993, 0.5663], ["Ga", 0.9996, 0.8346, 0.5662], ["Ga", 0.0029, 0.3355, 0.5669], ["N", 0.0, 0.5, 0.5521], ["N", 0.1667, 0.8333, 0.5521], ["N", 0.0, 0.0, 0.5521], ["N", 0.1667, 0.3333, 0.5521], ["N", 0.3333, 0.6667, 0.5521], ["N", 0.3333, 0.1667, 0.5521], ["N", 0.5, 0.5, 0.5521], ["N", 0.6667, 0.8333, 0.5521], ["N", 0.5, 0.0, 0.5521], ["N", 0.6667, 0.3333, 0.5521], ["N", 0.8333, 0.6667, 0.5521], ["N", 0.8333, 0.1667, 0.5521], ["Ga", 0.0, 0.5, 0.5086], ["Ga", 0.1667, 0.8333, 0.5086], ["Ga", 0.0, 0.0, 0.5086], ["Ga", 0.1667, 0.3333, 0.5086], ["Ga", 0.3333, 0.6667, 0.5086], ["Ga", 0.3333, 0.1667, 0.5086], ["Ga", 0.5, 0.5, 0.5086], ["Ga", 0.6667, 0.8333, 0.5086], ["Ga", 0.5, 0.0, 0.5086], ["Ga", 0.6667, 0.3333, 0.5086], ["Ga", 0.8333, 0.6667, 0.5086], ["Ga", 0.8333, 0.1667, 0.5086], ["N", 0.1667, 0.6667, 0.4943], ["N", 0.3333, 1.0, 0.4943], ["N", 0.1667, 0.1667, 0.4943], ["N", 0.3333, 0.5, 0.4943], ["N", 0.5, 0.8333, 0.4943], ["N", 0.5, 0.3333, 0.4943], ["N", 0.6667, 0.6667, 0.4943], ["N", 0.8333, 1.0, 0.4943], ["N", 0.6667, 0.1667, 0.4943], ["N", 0.8333, 0.5, 0.4943], ["N", 0.0, 0.8333, 0.4943], ["N", 1.0, 0.3333, 0.4943], ["Ga", 0.1667, 0.6667, 0.4508], ["Ga", 0.3333, 1.0, 0.4508], ["Ga", 0.1667, 0.1667, 0.4508], ["Ga", 0.3333, 0.5, 0.4508], ["Ga", 0.5, 0.8333, 0.4508], ["Ga", 0.5, 0.3333, 0.4508], ["Ga", 0.6667, 0.6667, 0.4508], ["Ga", 0.8333, 1.0, 0.4508], ["Ga", 0.6667, 0.1667, 0.4508], ["Ga", 0.8333, 0.5, 0.4508], ["Ga", 0.0, 0.8333, 0.4508], ["Ga", 1.0, 0.3333, 0.4508], ["N", 0.0, 0.5, 0.4366], ["N", 0.1667, 0.8333, 0.4366], ["N", 0.0, 0.0, 0.4366], ["N", 0.1667, 0.3333, 0.4366], ["N", 0.3333, 0.6667, 0.4366], ["N", 0.3333, 0.1667, 0.4366], ["N", 0.5, 0.5, 0.4366], ["N", 0.6667, 0.8333, 0.4366], ["N", 0.5, 0.0, 0.4366], ["N", 0.6667, 0.3333, 0.4366], ["N", 0.8333, 0.6667, 0.4366], ["N", 0.8333, 0.1667, 0.4366], ["Ga", 0.0, 0.5, 0.393], ["Ga", 0.1667, 0.8333, 0.393], ["Ga", 0.0, 0.0, 0.393], ["Ga", 0.1667, 0.3333, 0.393], ["Ga", 0.3333, 0.6667, 0.393], ["Ga", 0.3333, 0.1667, 0.393], ["Ga", 0.5, 0.5, 0.393], ["Ga", 0.6667, 0.8333, 0.393], ["Ga", 0.5, 0.0, 0.393], ["Ga", 0.6667, 0.3333, 0.393], ["Ga", 0.8333, 0.6667, 0.393], ["Ga", 0.8333, 0.1667, 0.393], ["N", 0.1667, 0.6667, 0.3788], ["N", 0.3333, 1.0, 0.3788], ["N", 0.1667, 0.1667, 0.3788], ["N", 0.3333, 0.5, 0.3788], ["N", 0.5, 0.8333, 0.3788], ["N", 0.5, 0.3333, 0.3788], ["N", 0.6667, 0.6667, 0.3788], ["N", 0.8333, 1.0, 0.3788], ["N", 0.6667, 0.1667, 0.3788], ["N", 0.8333, 0.5, 0.3788], ["N", 0.0, 0.8333, 0.3788], ["N", 1.0, 0.3333, 0.3788], ["H", 0.3333, 1.0, 0.3561], ["H", 0.1667, 0.1667, 0.3561], ["H", 0.3333, 0.5, 0.3561], ["H", 0.5, 0.8333, 0.3561], ["H", 0.6667, 0.6667, 0.3561], ["H", 0.6667, 0.1667, 0.3561], ["H", 0.8333, 0.5, 0.3561], ["H", 0.0, 0.8333, 0.3561], ["H", 1.0, 0.3333, 0.3561], ["Ga", 0.995, 0.4962, 0.0021], ["Ga", 0.1636, 0.8291, 0.9996], ["Ga", 0.9958, 0.994, 0.0008], ["Ga", 0.1624, 0.3322, 0.0005], ["Ga", 0.3282, 0.6614, 0.0017], ["Ga", 0.3285, 0.1595, 0.0002], ["Ga", 0.496, 0.4939, 0.0011], ["Ga", 0.6658, 0.8288, 0.0005], ["Ga", 0.4938, 0.9939, 0.9992], ["Ga", 0.6683, 0.3305, 0.9979], ["Ga", 0.8308, 0.6617, 0.0014], ["Ga", 0.8289, 0.1608, 0.9995], ["N", 0.1632, 0.6634, 0.0149], ["N", 0.3304, 0.9956, 0.0146], ["N", 0.1634, 0.1641, 0.0135], ["N", 0.3299, 0.4947, 0.0151], ["N", 0.4981, 0.8296, 0.0136], ["N", 0.4987, 0.3273, 0.0135], ["N", 0.6636, 0.6613, 0.0147], ["N", 0.8297, 0.9961, 0.0146], ["N", 0.6627, 0.1616, 0.0133], ["N", 0.8286, 0.4953, 0.015], ["N", 0.9977, 0.8294, 0.0146], ["N", 0.9938, 0.3279, 0.0147], ["Ga", 0.1663, 0.6669, 0.0581], ["Ga", 0.3333, 0.9995, 0.0577], ["Ga", 0.1666, 0.1666, 0.0575], ["Ga", 0.3329, 0.4991, 0.0582], ["Ga", 0.5002, 0.8336, 0.0575], ["Ga", 0.5004, 0.3323, 0.0572], ["Ga", 0.6664, 0.6661, 0.058], ["Ga", 0.8328, 0.9999, 0.0578], ["Ga", 0.6661, 0.1663, 0.057], ["Ga", 0.8321, 0.499, 0.0581], ["Ga", 0.0002, 0.8329, 0.0578], ["Ga", 0.9989, 0.3323, 0.0579], ["N", 0.0, 0.5, 0.072], ["N", 0.1667, 0.8333, 0.072], ["N", 0.0, 0.0, 0.072], ["N", 0.1667, 0.3333, 0.072], ["N", 0.3333, 0.6667, 0.072], ["N", 0.3333, 0.1667, 0.072], ["N", 0.5, 0.5, 0.072], ["N", 0.6667, 0.8333, 0.072], ["N", 0.5, 0.0, 0.072], ["N", 0.6667, 0.3333, 0.072], ["N", 0.8333, 0.6667, 0.072], ["N", 0.8333, 0.1667, 0.072], ["Ga", 0.0, 0.5, 0.1155], ["Ga", 0.1667, 0.8333, 0.1155], ["Ga", 0.0, 0.0, 0.1155], ["Ga", 0.1667, 0.3333, 0.1155], ["Ga", 0.3333, 0.6667, 0.1155], ["Ga", 0.3333, 0.1667, 0.1155], ["Ga", 0.5, 0.5, 0.1155], ["Ga", 0.6667, 0.8333, 0.1155], ["Ga", 0.5, 0.0, 0.1155], ["Ga", 0.6667, 0.3333, 0.1155], ["Ga", 0.8333, 0.6667, 0.1155], ["Ga", 0.8333, 0.1667, 0.1155], ["N", 0.1667, 0.6667, 0.1298], ["N", 0.3333, 1.0, 0.1298], ["N", 0.1667, 0.1667, 0.1298], ["N", 0.3333, 0.5, 0.1298], ["N", 0.5, 0.8333, 0.1298], ["N", 0.5, 0.3333, 0.1298], ["N", 0.6667, 0.6667, 0.1298], ["N", 0.8333, 1.0, 0.1298], ["N", 0.6667, 0.1667, 0.1298], ["N", 0.8333, 0.5, 0.1298], ["N", 0.0, 0.8333, 0.1298], ["N", 1.0, 0.3333, 0.1298], ["Ga", 0.1667, 0.6667, 0.1733], ["Ga", 0.3333, 1.0, 0.1733], ["Ga", 0.1667, 0.1667, 0.1733], ["Ga", 0.3333, 0.5, 0.1733], ["Ga", 0.5, 0.8333, 0.1733], ["Ga", 0.5, 0.3333, 0.1733], ["Ga", 0.6667, 0.6667, 0.1733], ["Ga", 0.8333, 1.0, 0.1733], ["Ga", 0.6667, 0.1667, 0.1733], ["Ga", 0.8333, 0.5, 0.1733], ["Ga", 0.0, 0.8333, 0.1733], ["Ga", 1.0, 0.3333, 0.1733], ["N", 0.0, 0.5, 0.1876], ["N", 0.1667, 0.8333, 0.1876], ["N", 0.0, 0.0, 0.1876], ["N", 0.1667, 0.3333, 0.1876], ["N", 0.3333, 0.6667, 0.1876], ["N", 0.3333, 0.1667, 0.1876], ["N", 0.5, 0.5, 0.1876], ["N", 0.6667, 0.8333, 0.1876], ["N", 0.5, 0.0, 0.1876], ["N", 0.6667, 0.3333, 0.1876], ["N", 0.8333, 0.6667, 0.1876], ["N", 0.8333, 0.1667, 0.1876], ["Ga", 0.0, 0.5, 0.2311], ["Ga", 0.1667, 0.8333, 0.2311], ["Ga", 0.0, 0.0, 0.2311], ["Ga", 0.1667, 0.3333, 0.2311], ["Ga", 0.3333, 0.6667, 0.2311], ["Ga", 0.3333, 0.1667, 0.2311], ["Ga", 0.5, 0.5, 0.2311], ["Ga", 0.6667, 0.8333, 0.2311], ["Ga", 0.5, 0.0, 0.2311], ["Ga", 0.6667, 0.3333, 0.2311], ["Ga", 0.8333, 0.6667, 0.2311], ["Ga", 0.8333, 0.1667, 0.2311], ["N", 0.1667, 0.6667, 0.2453], ["N", 0.3333, 1.0, 0.2453], ["N", 0.1667, 0.1667, 0.2453], ["N", 0.3333, 0.5, 0.2453], ["N", 0.5, 0.8333, 0.2453], ["N", 0.5, 0.3333, 0.2453], ["N", 0.6667, 0.6667, 0.2453], ["N", 0.8333, 1.0, 0.2453], ["N", 0.6667, 0.1667, 0.2453], ["N", 0.8333, 0.5, 0.2453], ["N", 0.0, 0.8333, 0.2453], ["N", 1.0, 0.3333, 0.2453], ["H", 0.3333, 1.0, 0.268], ["H", 0.1667, 0.1667, 0.268], ["H", 0.3333, 0.5, 0.268], ["H", 0.5, 0.8333, 0.268], ["H", 0.6667, 0.6667, 0.268], ["H", 0.6667, 0.1667, 0.268], ["H", 0.8333, 0.5, 0.268], ["H", 0.0, 0.8333, 0.268], ["H", 1.0, 0.3333, 0.268], ["O", 0.9027, 0.3897, 0.8568], ["Hf", 0.0111, 0.7031, 0.6907], ["O", 0.6581, 0.3636, 0.6658], ["Hf", 0.2842, 0.374, 0.8796], ["O", 0.2697, 0.5042, 0.8101], ["O", 0.0141, 0.055, 0.6655], ["O", 0.7729, 0.8569, 0.7479], ["O", 0.1607, 0.955, 0.8991], ["O", 0.8857, 0.212, 0.6636], ["O", 0.4494, 0.4727, 0.8503], ["O", 0.5295, 0.5145, 0.6647], ["O", 0.5186, 0.8206, 0.9103], ["O", 0.7117, 0.1666, 0.893], ["O", 0.1788, 0.8431, 0.9596], ["Hf", 0.4917, 0.6537, 0.9355], ["O", 0.9732, 0.9865, 0.96], ["O", 0.5447, 0.7043, 0.7146], ["Hf", 0.6798, 0.0655, 0.727], ["N", 0.3918, 0.2715, 0.798], ["Hf", 0.5651, 0.7286, 0.7597], ["O", 0.8386, 0.6603, 0.9599], ["O", 0.8798, 0.698, 0.8021], ["O", 0.8992, 0.7053, 0.9045], ["O", 0.9834, 0.3229, 0.9115], ["O", 0.6497, 0.6567, 0.9115], ["Hf", 0.3184, 0.4085, 0.771], ["Hf", 0.0882, 0.7928, 0.8026], ["O", 0.2023, 0.7832, 0.713], ["N", 0.1567, 0.2006, 0.7628], ["Si", 0.8768, 0.3081, 0.7723], ["O", 0.2686, 0.8403, 0.7688], ["O", 0.9945, 0.5169, 0.666], ["Hf", 0.0947, 0.5069, 0.8243], ["O", 0.4841, 0.4804, 0.9598], ["O", 0.2415, 0.1922, 0.8509], ["O", 0.2866, 0.8132, 0.8975], ["Si", 0.9221, 0.1095, 0.6825], ["O", 0.6667, 0.8008, 0.9595], ["O", 0.0124, 0.3993, 0.7515], ["Hf", 0.9997, 0.1551, 0.9346], ["O", 0.898, 0.978, 0.906], ["O", 0.187, 0.518, 0.7093], ["O", 0.8164, 0.1451, 0.9576], ["O", 0.2422, 0.0024, 0.8147], ["O", 0.1606, 0.8451, 0.6621], ["O", 0.2707, 0.0829, 0.7225], ["Si", 0.3801, 0.7362, 0.89], ["Hf", 0.6075, 0.4039, 0.7939], ["Hf", 0.6296, 0.5265, 0.8746], ["O", 0.7853, 0.0005, 0.7019], ["O", 0.4808, 0.0058, 0.6647], ["Hf", 0.3722, 0.5518, 0.6918], ["O", 0.0294, 0.2129, 0.7081], ["O", 0.3473, 0.3875, 0.7231], ["O", 0.9556, 0.8326, 0.7069], ["O", 0.318, 0.6347, 0.9611], ["O", 0.3328, 0.1529, 0.9585], ["O", 0.6267, 0.788, 0.8039], ["Hf", 0.2217, 0.2169, 0.6995], ["O", 0.6752, 0.7021, 0.8518], ["Si", 0.3431, 0.1608, 0.8287], ["N", 0.5367, 0.5387, 0.7802], ["Hf", 0.4929, 0.3155, 0.9369], ["Hf", 0.8598, 0.5282, 0.9307], ["O", 0.973, 0.5593, 0.7219], ["Si", 0.4285, 0.9554, 0.7592], ["O", 0.7731, 0.2536, 0.7146], ["O", 0.7135, 0.425, 0.8974], ["N", 0.8965, 0.0224, 0.8085], ["O", 0.3641, 0.6702, 0.6622], ["O", 0.4723, 0.1681, 0.8472], ["O", 0.7602, 0.3529, 0.7791], ["Hf", 0.0558, 0.0552, 0.8734], ["Hf", 0.4749, 0.6375, 0.8275], ["N", 0.1556, 0.2108, 0.9052], ["Si", 0.9775, 0.3152, 0.8749], ["Hf", 0.8271, 0.8087, 0.9322], ["Hf", 0.9533, 0.0382, 0.7653], ["O", 0.0811, 0.6101, 0.7881], ["O", 0.9913, 0.8631, 0.8509], ["Hf", 0.6762, 0.2502, 0.8575], ["O", 0.8194, 0.1424, 0.762], ["N", 0.6802, 0.3354, 0.9547], ["Hf", 0.306, 0.9738, 0.9304], ["O", 0.5472, 0.9109, 0.7636], ["O", 0.6699, 0.4321, 0.8367], ["O", 0.7232, 0.8235, 0.6616], ["O", 0.4802, 0.1499, 0.9145], ["O", 0.0447, 0.5879, 0.908], ["N", 0.9486, 0.1641, 0.8592], ["O", 0.466, 0.9904, 0.7229], ["Hf", 0.6551, 0.1471, 0.9344], ["O", 0.0567, 0.9263, 0.7731], ["O", 0.4009, 0.7275, 0.8545], ["Hf", 0.9732, 0.3914, 0.7018], ["Hf", 0.7566, 0.7791, 0.7016], ["Si", 0.6675, 0.5053, 0.6771], ["Hf", 0.08, 0.7607, 0.8818], ["Hf", 0.1673, 0.63, 0.7443], ["O", 0.2391, 0.3595, 0.6664], ["Hf", 0.2593, 0.0891, 0.7681], ["O", 0.3425, 0.6103, 0.7576], ["O", 0.4873, 0.9954, 0.9575], ["O", 0.4578, 0.3983, 0.9011], ["Si", 0.8697, 0.1438, 0.8258], ["O", 0.139, 0.4261, 0.8625], ["O", 0.1076, 0.6905, 0.8417], ["Hf", 0.325, 0.9772, 0.6896], ["O", 0.4599, 0.1036, 0.7715], ["O", 0.6933, 0.5673, 0.7101], ["N", 0.3168, 0.5657, 0.9048], ["O", 0.7192, 0.1364, 0.8297], ["Hf", 0.1449, 0.5052, 0.9346], ["O", 0.9552, 0.3042, 0.8053], ["O", 0.1299, 0.3343, 0.9597], ["Hf", 0.8177, 0.8151, 0.8215], ["O", 0.312, 0.1447, 0.6677], ["O", 0.9911, 0.5035, 0.9612], ["O", 0.8186, 0.6382, 0.6627]]}, "definitions": "The barrier for holes is the channel's valence edge less the insulator's, and that for electrons is the insulator's conduction edge less the channel's. By our own rule, the glass's valence edge passes over one filled level for every 20 anions, which in oxides usually puts it 0.2 to 0.7 eV under the highest, and with nitrogen can put it further. Its conduction edge passes over up to as many empty levels that are spread over fewer than ten atoms.", "run_times": ["r²SCAN and HSE06 on the channel's crystal (4 atoms): 11 s on 16 vCPUs (Intel Xeon).", "melt, quench and vibrations of the glass with PET-MAD, 6 runs (102 atoms): 1,653 to 2,771 s each on 4 vCPUs (AMD EPYC).", "r²SCAN relaxation of the glass in the DFT code, 6 runs (102 atoms): 158 to 763 s each on 16 vCPUs (AMD EPYC, Intel Xeon).", "levels of the glass in the DFT code, once with HSE06 and twice with dielectric-dependent PBE0, 6 runs (102 atoms): 410 to 1,127 s each on 16 vCPUs (AMD EPYC, Intel Xeon).", "melt and quench of the insulator on the channel with PET-MAD, 10 runs (287 atoms): 682 to 1,958 s each on 16 vCPUs (AMD EPYC, Intel Xeon).", "r²SCAN relaxation of the stack in the DFT code, 10 runs (377 atoms): 469 to 1,076 s each on 16 vCPUs (AMD EPYC, Intel Xeon)."]}